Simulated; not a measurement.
{"formula": "K2Ni2CoO6", "space_group": "C2/m", "property": "band gap", "method": {"name": "HSE06, without phonons or spin–orbit coupling", "program": "dft", "known_error": "In our tests on 44 magnetic insulators of 3d metals, HSE06 missed the measured gap, mostly an edge of absorption, by 0.7 eV on average, and was usually too wide."}, "notes": ["Whether the gap is direct is judged in the zone of the magnetic cell, which is twice as large as the crystal's primitive cell and folds its bands.", "The remaining notes are on the crystal's structure and ground state.", "r²SCAN+U can choose the wrong magnetic order, or give one to a crystal that really has none."], "structure": {"cell": {"a": 5.207, "b": 8.456, "c": 6.361, "beta": 107.55}, "sites": [["K", "4g", 0, 0.1737, 0], ["Ni", "4h", 0, 0.3331, 0.5], ["Co", "2c", 0, 0, 0.5], ["O", "4i", 0.2716, 0, 0.345], ["O", "8j", 0.2049, 0.164, 0.6643]], "relaxed_in": "r²SCAN+U (U = 2.4 eV on Ni and 2.3 eV on Co)", "starting_structure": "a guess, made by putting other elements into a known structure and scaling its cell"}, "values": {"band_gap_eV": 2.18, "gap_type": "indirect, but nearly direct", "least_direct_gap_eV": 2.2, "sizes_of_the_largest_moments_within_atomic_spheres_μB": {"Co": 0.98, "Ni": 0.92, "O": 0.12}}, "ground_state": {"method": "r²SCAN+U", "program": "dft", "energy_above_hull_meV_per_atom": 50, "band_gap_eV": 0.73, "magnetic_order": "antiferromagnetic"}, "run_times": {"this_property": ["HSE06 single point with band energies (22 atoms, 36 k-points, bands at 6 k-points, spin-polarised): 1.8 min on 16 vCPUs (Intel Xeon)."]}}